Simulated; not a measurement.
{"material": "amorphous Al₀.₆Ti₀.₄O₁.₇ on GaN", "family": "amorphous insulators on GaN and silicon carbide", "design": {"channel": "GaN", "host": "Al", "guest": "Ti", "share": 0.4, "nitrogen": 0}, "what": "one cell of amorphous Al₀.₆Ti₀.₄O₁.₇", "formula": "Al26Ti17O73", "method": "Quenched from the melt with the learned potential PET-MAD, which also gave the vibrations, and relaxed with its cell in r²SCAN (our DFT code). The gap with vibrations is from one snapshot, so its difference from the gap at rest is noisy. A gap is at Γ. It passes over one filled level for every 20 anions, and up to as many empty ones that are spread over fewer than ten atoms. The optical permittivity is from r²SCAN in VASP.", "check_against_measurements": {"summary": "Barriers for holes were compared with 18 photoemission values from three groups, mostly of simple oxides on GaN. A change of insulator within one group's values was 0.63 eV off, against 1.03 eV for predicting no change, but among the metal oxides alone it was hardly better than predicting no change. Barriers for electrons failed the same check (1.6 eV off, no better than no change), and oxynitrides, the interface's own dipole and the other properties are unchecked.", "properties": {"barrier for holes": {"bar": "missed, with an error in a change of 0.63 eV, where 0.5 was allowed and predicting no change gives 1.03", "least_change_taken_as_resolved": "0.65 eV"}}, "failed": {"barrier for electrons": "an error in a change of 1.63 eV, against a bar of 0.50 and 1.60 for predicting no change"}}, "known_limit": "Against 12 measured cases on GaN and SiC, ten of this method's conduction edges were within about 0.8 eV, as often high as low. MgO's was about 3 eV too low, and that of an oxide of Al and Ti 1.5 eV too high. So a change in the barrier for electrons between insulators was no better than predicting none.", "caveats": ["By our own rule, a cell is partly crystallised if its cations' strongest Bragg peak is over half a perfect crystal's. Glassy ones have 0.15 to 0.4 of it, and some lie between.", "The hybrid's gaps of these glasses can miss those of real films by about 2 eV either way. Silica's is 9.9 eV against a measured 8.9 (Afanas'ev and Stesmans, 2000), and MgO's barriers on GaN are 2.3 eV for holes and 0.1 for electrons, against a measured 1.2 and 2.8 (Supardan and colleagues, 2019)."], "quench_ps": 14.1, "partly_crystallised": false, "density_g_cm3": 3.168, "optical_permittivity_zz": 3.46, "gap_ev": {"r2scan": 3.778, "hse06": 5.092, "dielectric_dependent_pbe0": 6.27, "dielectric_dependent_pbe0_with_vibrations": 5.916}, "cations": {"Al": {"anions_around": 4.577, "median_bond_angstrom": 1.799}, "Ti": {"anions_around": 5.118, "median_bond_angstrom": 1.912}}, "largest_force_left_ev_angstrom": 0.024, "structure_from_learned_potential": {"lattice_angstrom": [[11.324, 0.0, 0.0], [0.0, 11.324, 0.0], [0.0, 0.0, 11.324]], "sites_fractional": [["O", 0.2144, 0.9942, 0.3399], ["O", 0.7308, 0.5581, 0.1985], ["O", 0.1875, 0.6092, 0.5391], ["O", 0.1589, 0.878, 0.8469], ["O", 0.878, 0.1624, 0.42], ["O", 0.5513, 0.8087, 0.4921], ["O", 0.9608, 0.9983, 0.7529], ["Ti", 0.0877, 0.626, 0.184], ["O", 0.7433, 0.7238, 0.5688], ["O", 0.0851, 0.3764, 0.5051], ["O", 0.5472, 0.0565, 0.1251], ["O", 0.1705, 0.7617, 0.2017], ["O", 0.3513, 0.2357, 0.0553], ["O", 0.7043, 0.9461, 0.849], ["Al", 0.9652, 0.15, 0.8112], ["O", 0.447, 0.6211, 0.5738], ["Ti", 0.6, 0.6571, 0.6134], ["Al", 0.8353, 0.5163, 0.5763], ["O", 0.965, 0.9746, 0.2716], ["O", 0.3695, 0.6398, 0.28], ["O", 0.0305, 0.2343, 0.704], ["Ti", 0.4139, 0.8317, 0.5877], ["Ti", 0.1098, 0.8951, 0.2781], ["Al", 0.467, 0.569, 0.8621], ["Ti", 0.4421, 0.3591, 0.0514], ["O", 0.3808, 0.4617, 0.152], ["Al", 0.7333, 0.7131, 0.2256], ["O", 0.5303, 0.7991, 0.7153], ["O", 0.7234, 0.7757, 0.0838], ["Al", 0.4906, 0.1484, 0.573], ["Al", 0.8047, 0.994, 0.734], ["Al", 0.0962, 0.4997, 0.9531], ["O", 0.4126, 0.8044, 0.1529], ["O", 0.2694, 0.7563, 0.9808], ["Ti", 0.3029, 0.3561, 0.8039], ["O", 0.7297, 0.3442, 0.3663], ["Al", 0.9241, 0.7491, 0.4513], ["O", 0.8609, 0.9737, 0.0416], ["O", 0.438, 0.4133, 0.8903], ["O", 0.9456, 0.5958, 0.4999], ["Ti", 0.791, 0.8562, 0.969], ["O", 0.5463, 0.2048, 0.9437], ["Al", 0.9136, 0.2708, 0.0468], ["O", 0.8822, 0.7746, 0.8646], ["O", 0.8167, 0.3601, 0.1632], ["Al", 0.078, 0.9061, 0.7173], ["O", 0.5484, 0.4602, 0.3408], ["O", 0.1787, 0.3907, 0.8822], ["O", 0.719, 0.9556, 0.3703], ["Ti", 0.5625, 0.9558, 0.7481], ["Al", 0.6179, 0.3928, 0.4685], ["Al", 0.3997, 0.4892, 0.3061], ["Al", 0.0854, 0.5219, 0.46], ["O", 0.2767, 0.7541, 0.6767], ["O", 0.3258, 0.591, 0.7998], ["O", 0.3324, 0.1787, 0.5364], ["O", 0.4637, 0.9892, 0.8661], ["Ti", 0.2157, 0.0611, 0.4922], ["O", 0.9511, 0.6318, 0.0977], ["O", 0.3218, 0.0012, 0.0375], ["Al", 0.9597, 0.679, 0.7726], ["Al", 0.9754, 0.0462, 0.1144], ["O", 0.3127, 0.416, 0.4028], ["O", 0.943, 0.1878, 0.1786], ["O", 0.8598, 0.3655, 0.5712], ["O", 0.5849, 0.3329, 0.137], ["Al", 0.8741, 0.0084, 0.3939], ["Al", 0.1746, 0.7721, 0.5413], ["O", 0.0824, 0.5344, 0.307], ["O", 0.1025, 0.9545, 0.1017], ["O", 0.0896, 0.1371, 0.4907], ["O", 0.8102, 0.1487, 0.767], ["O", 0.5966, 0.5884, 0.7748], ["Ti", 0.6001, 0.0464, 0.3108], ["O", 0.5735, 0.1437, 0.7119], ["Al", 0.2236, 0.7198, 0.8318], ["O", 0.5942, 0.7321, 0.291], ["Ti", 0.6484, 0.1873, 0.0857], ["O", 0.3209, 0.8061, 0.4581], ["O", 0.698, 0.9637, 0.628], ["Ti", 0.9844, 0.2669, 0.5533], ["O", 0.9714, 0.4151, 0.0047], ["O", 0.6759, 0.5123, 0.5544], ["O", 0.1849, 0.5592, 0.0709], ["Ti", 0.4538, 0.7773, 0.3278], ["O", 0.754, 0.5297, 0.9583], ["Ti", 0.3471, 0.6604, 0.1013], ["O", 0.6919, 0.3673, 0.7802], ["O", 0.1711, 0.9378, 0.5951], ["Al", 0.7309, 0.5131, 0.8102], ["O", 0.4616, 0.9516, 0.2997], ["Al", 0.3081, 0.5838, 0.6373], ["O", 0.8479, 0.7398, 0.3202], ["O", 0.4442, 0.9888, 0.614], ["O", 0.307, 0.4178, 0.6503], ["O", 0.8548, 0.5656, 0.7283], ["O", 0.0745, 0.795, 0.4165], ["Al", 0.7116, 0.866, 0.5063], ["Al", 0.2043, 0.9012, 0.9976], ["Ti", 0.8442, 0.5128, 0.0817], ["Al", 0.3505, 0.3353, 0.522], ["O", 0.9929, 0.1616, 0.9617], ["Al", 0.4282, 0.9568, 0.1438], ["O", 0.088, 0.622, 0.8488], ["O", 0.0348, 0.7656, 0.663], ["Ti", 0.6723, 0.2223, 0.8189], ["O", 0.7652, 0.2232, 0.982], ["O", 0.714, 0.1505, 0.2318], ["O", 0.3224, 0.1953, 0.8157], ["Ti", 0.398, 0.1207, 0.9354], ["Al", 0.671, 0.4227, 0.2427], ["O", 0.8783, 0.8952, 0.5029], ["O", 0.4638, 0.6221, 0.0052], ["Al", 0.8331, 0.2425, 0.2905], ["O", 0.5077, 0.3147, 0.5464], ["O", 0.5603, 0.1245, 0.4349]]}, "structure_after_r2scan": {"lattice_angstrom": [[11.191, -0.404, 0.003], [-0.404, 11.478, 0.034], [0.003, 0.034, 10.961]], "sites_fractional": [["O", 0.2126, 0.0034, 0.3491], ["O", 0.7569, 0.5664, 0.2186], ["O", 0.1776, 0.6044, 0.5414], ["O", 0.1516, 0.8598, 0.8589], ["O", 0.8716, 0.1885, 0.4282], ["O", 0.5559, 0.8004, 0.4855], ["O", 0.9716, 0.9975, 0.7623], ["Ti", 0.1115, 0.6363, 0.1826], ["O", 0.7515, 0.7386, 0.593], ["O", 0.0663, 0.373, 0.4875], ["O", 0.5562, 0.0557, 0.1205], ["O", 0.1726, 0.7929, 0.1768], ["O", 0.3592, 0.2193, 0.055], ["O", 0.7225, 0.9345, 0.8311], ["Al", 0.9705, 0.1429, 0.8163], ["O", 0.4429, 0.6071, 0.569], ["Ti", 0.6, 0.6604, 0.6103], ["Al", 0.8293, 0.508, 0.5874], ["O", 0.9674, 0.9923, 0.2825], ["O", 0.3478, 0.6294, 0.2701], ["O", 0.0642, 0.2363, 0.7162], ["Ti", 0.4164, 0.8313, 0.5842], ["Ti", 0.1004, 0.9081, 0.276], ["Al", 0.4616, 0.5583, 0.8495], ["Ti", 0.4454, 0.3548, 0.0341], ["O", 0.3878, 0.4631, 0.1327], ["Al", 0.7313, 0.7153, 0.2464], ["O", 0.5226, 0.7955, 0.7145], ["O", 0.7363, 0.7843, 0.1035], ["Al", 0.4848, 0.1452, 0.5721], ["Al", 0.8194, 0.9873, 0.6962], ["Al", 0.11, 0.4973, 0.9444], ["O", 0.432, 0.7933, 0.145], ["O", 0.2853, 0.7512, 0.9753], ["Ti", 0.2189, 0.2944, 0.7668], ["O", 0.7295, 0.3572, 0.3717], ["Al", 0.9151, 0.7568, 0.5003], ["O", 0.8635, 0.9866, 0.0382], ["O", 0.4487, 0.4094, 0.8814], ["O", 0.9336, 0.5928, 0.5007], ["Ti", 0.7979, 0.8595, 0.9721], ["O", 0.55, 0.204, 0.9326], ["Al", 0.9181, 0.2826, 0.0474], ["O", 0.8932, 0.7694, 0.8847], ["O", 0.8249, 0.372, 0.1648], ["Al", 0.0756, 0.8982, 0.727], ["O", 0.544, 0.4584, 0.3325], ["O", 0.1867, 0.3833, 0.8859], ["O", 0.7352, 0.9831, 0.3753], ["Ti", 0.5733, 0.9519, 0.7481], ["Al", 0.6098, 0.399, 0.4658], ["Al", 0.3942, 0.4841, 0.2925], ["Al", 0.0669, 0.5237, 0.4576], ["O", 0.2726, 0.7629, 0.6722], ["O", 0.3223, 0.5928, 0.7919], ["O", 0.3177, 0.1759, 0.5487], ["O", 0.4794, 0.9913, 0.8723], ["Ti", 0.1948, 0.062, 0.5009], ["O", 0.9722, 0.6467, 0.1027], ["O", 0.3242, 0.9837, 0.0447], ["Al", 0.9571, 0.6753, 0.7858], ["Al", 0.9797, 0.0668, 0.113], ["O", 0.3089, 0.4006, 0.3922], ["O", 0.9444, 0.2024, 0.1847], ["O", 0.8613, 0.3626, 0.5993], ["O", 0.5931, 0.3431, 0.1238], ["Al", 0.8978, 0.0364, 0.4189], ["Al", 0.1777, 0.7684, 0.5323], ["O", 0.0748, 0.5395, 0.302], ["O", 0.0983, 0.9713, 0.1037], ["O", 0.0496, 0.1103, 0.5022], ["O", 0.827, 0.1469, 0.7425], ["O", 0.5987, 0.5889, 0.7699], ["Ti", 0.6082, 0.0515, 0.3104], ["O", 0.5801, 0.1414, 0.7043], ["Al", 0.2313, 0.7192, 0.8271], ["O", 0.5817, 0.6964, 0.2905], ["Ti", 0.646, 0.1971, 0.0766], ["O", 0.3193, 0.7969, 0.4479], ["O", 0.6841, 0.9676, 0.6121], ["Ti", 0.9699, 0.2668, 0.5561], ["O", 0.9752, 0.4263, 0.9998], ["O", 0.6758, 0.5182, 0.5512], ["O", 0.1945, 0.5597, 0.0674], ["Ti", 0.4518, 0.7641, 0.3217], ["O", 0.7534, 0.5326, 0.9723], ["Ti", 0.3658, 0.6509, 0.0834], ["O", 0.6924, 0.3678, 0.778], ["O", 0.1684, 0.9335, 0.5977], ["Al", 0.721, 0.5128, 0.8214], ["O", 0.4772, 0.9356, 0.2974], ["Al", 0.3012, 0.5639, 0.6319], ["O", 0.8068, 0.7723, 0.3764], ["O", 0.4404, 0.9851, 0.6099], ["O", 0.2848, 0.4013, 0.6459], ["O", 0.8506, 0.563, 0.7388], ["O", 0.0624, 0.7957, 0.4161], ["Al", 0.7166, 0.8651, 0.49], ["Al", 0.1979, 0.878, 0.0212], ["Ti", 0.8589, 0.5242, 0.0886], ["Al", 0.3483, 0.3297, 0.5189], ["O", 0.0018, 0.1746, 0.9678], ["Al", 0.4428, 0.9441, 0.1376], ["O", 0.0912, 0.6168, 0.8412], ["O", 0.0114, 0.7643, 0.657], ["Ti", 0.6843, 0.2203, 0.8083], ["O", 0.7744, 0.227, 0.9736], ["O", 0.7116, 0.1689, 0.2302], ["O", 0.2952, 0.1652, 0.8176], ["Ti", 0.3907, 0.109, 0.9366], ["Al", 0.6736, 0.4302, 0.2401], ["O", 0.8833, 0.927, 0.5403], ["O", 0.4853, 0.6274, 0.988], ["Al", 0.8313, 0.2609, 0.2917], ["O", 0.5022, 0.3126, 0.5479], ["O", 0.547, 0.1294, 0.4265]]}, "run_times": ["r²SCAN and HSE06 on the channel's crystal in our DFT code (4 atoms): 11 s on 16 vCPUs (Intel Xeon).", "melt, quench and vibrations of the glass with PET-MAD, 6 runs (116 atoms): 2,642 to 3,675 s each on 4 vCPUs (AMD EPYC).", "r²SCAN relaxation of the glass in our DFT code, 6 runs (116 atoms): 158 to 396 s each on 16 vCPUs (AMD EPYC, Intel Xeon).", "levels of the glass in our DFT code, once with HSE06 and twice with dielectric-dependent PBE0, 6 runs (116 atoms): 231 to 496 s each on 16 vCPUs (AMD EPYC, Intel Xeon).", "melt and quench of the insulator on the channel with PET-MAD, 10 runs (293 atoms): 660 to 1,867 s each on 16 vCPUs (AMD EPYC, Intel Xeon).", "r²SCAN relaxation of the stack in our DFT code, 10 runs (383 atoms): 359 to 759 s each on 16 vCPUs (AMD EPYC, Intel Xeon)."]}